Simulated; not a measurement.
{"formula": "Zr3N4", "space_group": "Pnma", "property": "self-trapping of a carrier as a small polaron", "of": {"carrier": "electron"}, "method": {"name": "r²SCAN supercell at one k-point, searched from several distortions in PBEsol, with the carrier's self-interaction avoided by taking its energy from an orbital of the distorted, neutral cell and its forces from a run with a twentieth of it", "program": "VASP 6.6.1, with our DFT code for the permittivities", "known_error": "In 34 cases in oxides and halides, of which only three were free holes, it agreed with measurement on whether a carrier traps itself."}, "notes": ["A starting distortion around a single atom was calculated for Zr, and for no other element.", "Only a few of the crystal's bonds and sites were distorted, so a trap elsewhere isn't ruled out.", "The remaining notes are on the crystal's structure and ground state.", "The gap in r²SCAN is typically 20 to 30% too narrow, by our tests."], "values": {"trapping_energy_eV": 0.0}, "structure": {"cell": {"a": 9.797, "b": 3.282, "c": 10.817}, "sites": [["Zr", "4c", 0.0691, 0.25, 0.1249], ["Zr", "4c", 0.1069, 0.25, 0.5935], ["Zr", "4c", 0.2308, 0.25, 0.8529], ["N", "4c", 0.006, 0.25, 0.7745], ["N", "4c", 0.2624, 0.25, 0.2151], ["N", "4c", 0.3567, 0.25, 0.4819], ["N", "4c", 0.397, 0.25, 0.9723]], "relaxed_in": "r²SCAN", "starting_structure": "a calculated one from the Materials Project"}, "ground_state": {"method": "r²SCAN", "program": "our DFT code", "energy_above_hull_meV_per_atom": 0, "magnetic_order": "none"}, "notes_on_the_results": {"notes": ["The supercell has 84 atoms, and its images lie 9.8 Å apart. In that cell, at one mean-value k-point, away from Γ, VASP relaxed four starting distortions with PBEsol, in which none bound the electron, and then the likeliest of them with r²SCAN. In r²SCAN, at that k-point, the undistorted cell's lowest empty orbital is 88% on Zr and 12% on N, counting only what lies within spheres about the atoms, which would miss much of it if it is s-like.", "No self-trapped electron was found. From the likeliest starting structure it spread too far to count as localised in both functionals, even when the forces that it exerts on the atoms were artificially increased. So the trapping energy is given as 0. A large polaron, wider than the cell, isn't ruled out."]}, "run_times": {"this_property": ["Our DFT code, r²SCAN single point (28 atoms, 32 k-points): 14 s on 4 vCPUs (AMD EPYC).", "Our DFT code, r²SCAN DFPT Γ-point phonons, permittivity and Born charges with their ground state (28 atoms, 84 k-points, further k-points of its own for the field's response): 3.0 min on 16 vCPUs (AMD EPYC).", "pydefect, finite-size charge corrections: 4 s on 4 vCPUs (AMD EPYC)."]}}